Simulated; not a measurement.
{"film": "amorphous In–Nb oxide (In:Nb = 5:1)", "defect": "one added H", "series": "Added H atoms in amorphous In–Nb oxide (In:Nb = 5:1), from site to site", "method": "Plane-wave PAW DFT in our DFT code, at the one k-point (¼, ¼, ¼) and at the film's own fixed lattice. r²SCAN found the structures, with the middle of a smooth cutoff at 330 eV in the searches and then at 540 eV. HSE06, DD-PBE0 and HISS are single points at those structures, at 510 eV. DD-PBE0 has 1/ε∞ = 0.242 of exact exchange, by the film's calculated ε∞, and HISS is a double range-separated hybrid. An even number of electrons was relaxed without spin, and then tested for a lower magnetic state in r²SCAN, but in the hybrids' single points only at saddles with a narrow gap, and where Nb has about a fifth or more of r²SCAN's highest filled level. \"HSE06, relaxed\" is no single point, but has each structure converged again in HSE06. At each charge DFT relaxed starting structures about the site, and for a full shell that stayed there a learned potential proposed more. The lowest form at the site was taken, which needn't be the lowest in the cell. Where hops were searched, it then settled, step by step, into any lower minimum that it reaches with its electrons kept, either over less than 0.2 eV or, if that minimum is no hop away, by a way no higher than its lowest hop. Values are for the settled form unless they say otherwise. No search was made for single electrons on one or two Nb ions, which r²SCAN may not hold. H was searched throughout one sphere, of radius 3.5 Å about an O, so its forms lie at different places. At +1 it's a hydroxyl. At −1 it was searched as H⁻ on metal, and separately as a hydroxyl beside two electrons that metals trap within 4.2 Å of the H, and a level takes the lower of those in each method unless it says otherwise. That second search mostly began by drawing two metals together as the O between them made way, or by making room for a lone pair on any Sn, Sb or Ge. It had no learned potential, hops or settling, so how fast its form arises is unknown, and charge 0 wasn't started from it. A formation energy has the Fermi level at the conduction edge, counts O from ½O₂ and H from ½H₂ at rest, and has Kumagai and Oba's correction for a charge's images. A level (q/q′) is the Fermi level at which those charges tie. Levels are counted from the same method's conduction edge in the perfect cell, with its atoms at rest, so a negative one is in the gap and a positive one in the band. That edge is at Γ, from a 2×2×2 mesh. Electrons that spread over more than a quarter of the atoms are the band's, and give no value. Atoms' shares and charges, lengths and harmonic wavenumbers are r²SCAN's. A free energy adds the ideal gas and three modes for each atom that comes or goes, and no other change in the film's vibrations or edges. To see whether the glass itself had relaxed, each full shell's form was undone, with any missing O put back in the best of up to 25 holes. A form one hop away wasn't, and may include such a gain. It's the end of one of the lowest few hops, and others may end lower. A metal counts as bonded to O and to H within 2.65 and 2.45 Å for In and 2.65 and 2.35 Å for Nb. A bond to O is broken or made if it passes that by 0.15 Å on both sides. Coordinates are in Å from the O, the vacant site, the H or the middle of two H.", "film's_making": "The film is modelled by 6 cubic and periodic cells of 160 atoms, with no surface and no hydrogen of their own. They're fully oxidised (In at +3, Nb at +5), so no cation dopes them, and they have no carriers. A learned potential cooled each from a melt, at 30 K/ps from 1,900 to 700 K, at no pressure. Its cations began mixed at random, and cells so small can't show whether they would separate. r²SCAN relaxed the cells to zero pressure, though a cube keeps a shear stress, mostly of 1 to 2 GPa, and aged them: it put a vacancy (neutral, and +2) or a proton at each O, or a hydride beside each metal atom, relaxed, undid that and relaxed again, and kept forms that were over 0.04 eV lower with no O–O or metal–metal bond. A wider search can still find lower ones. A sputtered or ALD film isn't made so, and its structure may differ.", "known_errors": "A random sample of defects was repeated, across some tens of amorphous oxides of In or Sn with various other cations. At the same structures, 34 r²SCAN levels differed in VASP by 0.03 eV, and 70 formation energies by 0.05 (root mean squares; 2 and 4% of the gap). From each method's conduction edge, 136 levels lay on average 0.53 eV higher in r²SCAN than in the RPA with G₀W₀'s edge, and 0.38 higher in HSE06 (20 and 14% of G₀W₀'s gap). DD-PBE0's and HISS's differed from the RPA's by 2 and 4% of it (root mean squares), though their gaps are 19 and 23% wider. None of those was a one-electron level, or that of a hydroxyl's own search. At 16 sites in ten oxides with other cations than In, Ga and Zn, about 50% more starts were added to r²SCAN's search for a hydroxyl at −1. Fourteen kept their energy within 0.05 eV. One came out 0.09 eV higher, and one 0.74 lower, which lowers its level by about a third of r²SCAN's gap. The following tests are of the same methods in amorphous In–Ga–Zn oxides. At 34 sites r²SCAN's search was repeated with twice the effort and another seed. Of their 60 forms, 49 kept their energy within 0.05 eV. Seven came out lower, by up to 0.4 eV (about 30% of r²SCAN's gap), and four higher, by up to 0.75. Forms in five compositions were relaxed again in cells eight times as large, in r²SCAN at the lower cutoff and with no new search. Some bare vacancies then gave their electrons to the band, and fell by 0.4 to 1.5 eV (30% of r²SCAN's gap or more), so the small cell can hold forms that a film wouldn't. They were all three neutral ones whose filled level lay within 0.3 eV of the conduction edge, three of 13 from there to 0.7, and seven of nine at +1 within 0.6, but none of 13 deeper forms. With electrons kept at the defect, 39 levels moved by 0.05 eV (root mean square; 4% of that gap), and 81 formation energies by 0.06, but 20 others, in which more than five atoms move over 0.5 Å, by 0.18 (15%). Those tests were made before the hydroxyl was searched at −1. With about twice the starts its energy stayed within 0.05 eV at 17 of 24 sites, fell at six, by up to 0.3 eV (about 25% of r²SCAN's gap), and rose at one, by 0.4. A site then also starts from the whole cell's other minima, which lowered about one in eight, by a median of 0.3 eV and up to 1.2. Others may be missed by as much. In cells eight times as large, 20 forms with two electrons trapped beside one H were relaxed again too. Five of the nine whose filled level lay over r²SCAN's conduction edge or within 0.3 eV of it gave them to the band, but none of 11 deeper ones. With their electrons kept, their levels moved by 0.05 eV (root mean square; 3% of r²SCAN's gap). With the hydroxyl, 13 r²SCAN levels differed in VASP by 0.02 eV (2% of the gap), and 11 lay on average 0.57 eV over the RPA's, HSE06's 0.36 over, DD-PBE0's 0.04 under and HISS's 0.06 over (19, 12, 1 and 2% of G₀W₀'s gap). The correction for images puts its whole charge at the H, which by a model of two point charges lowers its level by about 0.02 eV.", "lab_check": "Nothing that this method gives for defects in this film has been checked against measurements. Against six measured amorphous oxides with Sn or Mg, HSE06's gaps were on average 31% too narrow, and HISS's and DD-PBE0's 12 and 15% off (root mean squares). What follows is of the same method in oxides of In, Ga and Zn alone. We found no measured thermodynamic level or formation energy of this defect in an amorphous film, so those and their trends with composition are unchecked. r²SCAN and HSE06 make H a shallow donor in crystalline ZnO, In₂O₃ and β-Ga₂O₃, as H or muonium is observed to be, while DD-PBE0 and HISS put its (+1/−1) level 0.3 eV under β-Ga₂O₃'s conduction edge. In dense amorphous InGaZnO₄ each method makes the lowest H⁺ stabler than the lowest H⁻ up to the conduction edge, in all eight cells, and in HSE06 no neutral atom was stable at any of 58 sites, as measured carriers and muons imply. A hydroxyl beside two trapped electrons, which was searched after that check, is stabler than the cell's lowest H⁺ at the edge in one of them in DD-PBE0 and HISS, and in none in r²SCAN or HSE06. With no bar set, H⁻'s filled level there (at the 50 or so sites where it stood out from the valence band) was on average 27% shallower in HSE06 than a measured state that grows with H but may be OH's, and 3 to 6% deeper in HISS and DD-PBE0. Five of hydrogen's harmonic wavenumbers in crystalline ZnO and In₂O₃ were 5.3% from measured ones in r²SCAN (root mean square, with the stretches' anharmonicity taken out), which just misses our bar of 5%. HSE06's gap of amorphous InGaZnO₄ is 21% under measured ones, and DD-PBE0's and HISS's are 8 to 9% over.", "cell": {"atoms": "In50 Nb10 O100", "side_Å": 12.96, "film's_density_g/cm³": 6.45}, "site": "cell 6, site 133, an O that was chosen at random, apart from its cell's others", "cell's_gap_eV": {"r²SCAN": 1.73, "HSE06": 2.69, "DD-PBE0": 3.32, "HISS": 3.58, "HSE06, relaxed": 2.77}, "calculated_static_permittivity_in_the_correction": 19.2, "charges": [{"charge": "+1", "starting_structures": "56, of which 6 went to another place or bonding", "hydrogen_is": "a hydroxyl", "hydrogen": [{"nearest_O_Å": 0.978, "next_O_Å": 1.84, "between_those_O_Å": 2.8, "nearest_O's_metals": "In at 2.20 Å (5 O), Nb at 2.20 Å (6 O)", "Bader_charge_e": 0.6}], "from_the_chosen_site_Å": 1.16, "film's_change": {"furthest_move": "O by 2.32 Å", "move_over_0.5_Å": "12 O, 1 Nb and 2 In", "bonds_broken": "9 In–O and 1 Nb–O", "bonds_made": "6 In–O and 4 Nb–O"}, "atoms_within_3.5_Å_xyz": "H 0.00 0.00 0.00; O 0.50 -0.67 -0.51; O -1.21 1.17 0.73; Nb -0.52 -1.03 -2.43; In 0.38 -2.69 0.34; O 1.33 2.55 -0.13; Nb -0.22 2.72 1.01; O -1.05 -2.53 -1.36; O -2.25 -0.22 -2.24; O 0.01 0.88 -3.08; In -2.37 0.20 2.21; O 0.41 1.90 2.64", "H's_wavenumbers_cm⁻¹": [3479, 958, 706], "formation_energy_eV": {"r²SCAN": -0.54, "HSE06": -0.27, "DD-PBE0": 0.01, "HISS": -0.05, "HSE06, relaxed": -0.21}, "of_which_the_images'_correction_in_r²SCAN_eV": 0.04}, {"charge": "0", "searched_without": "any start from the hydroxyl beside trapped electrons, which with one electron may be a form too, and the lowest", "starting_structures": "2, of which 1 trapped their charge elsewhere in the film and 1 gave electrons to the conduction band", "no_form": "r²SCAN found none here, and the hybrids weren't tried."}, {"charge": "−1", "searched_as": "H⁻ on metal", "starting_structures": "45, of which 8 went to another place or bonding and 4 gave electrons to the conduction band", "hydrogen_is": "H on metal", "hydrogen": [{"nearest_O_Å": 2.51, "its_metals": "In at 1.79 Å (5 O), Nb at 2.13 Å (5 O)", "Bader_charge_e": -0.47}], "from_the_chosen_site_Å": 2.34, "film's_change": {"furthest_move": "O by 1.26 Å", "move_over_0.5_Å": "3 O", "bonds_broken": "1 In–O", "bonds_made": "1 In–O"}, "atoms_within_3.5_Å_xyz": "H 0.00 0.00 0.00; In 0.51 0.51 1.64; Nb -1.69 1.10 -0.67; O -0.95 0.06 -2.32; O -2.44 -0.69 -0.19; O -1.79 1.53 1.18; O -0.27 2.34 -1.30; O 2.39 -0.37 1.24; O 0.23 -2.73 0.66; O 1.78 2.28 0.43; In -1.47 -2.56 -0.51; In 2.36 -2.09 0.06; O -0.30 -0.93 3.01", "H's_wavenumbers_cm⁻¹": [1587, 1029, 662], "highest_filled_Kohn–Sham_level_with_over_8%_on_H,_where_near_or_over_the_valence_edge_eV": {"r²SCAN": -1.67, "HSE06": -2.52, "DD-PBE0": -3.15, "HISS": -3.37, "HSE06, relaxed": -2.52}, "formation_energy_eV": {"r²SCAN": 0.82, "HSE06": 0.84, "DD-PBE0": 0.53, "HISS": 0.59, "HSE06, relaxed": 0.77}, "of_which_the_images'_correction_in_r²SCAN_eV": 0.08, "to_add_for_a_free_energy_eV": {"for its H, against 0.05 bar of H₂": {"100 °C": 0.32}}}, {"charge": "−1", "searched_as": "a hydroxyl beside two trapped electrons", "starting_structures": "78, of which 15 went to another place or bonding, 14 gave electrons to the conduction band and 9 trapped their charge elsewhere in the film", "hydrogen_is": "a hydroxyl", "hydrogen": [{"nearest_O_Å": 0.966, "next_O_Å": 2.28, "between_those_O_Å": 3.15, "nearest_O's_metals": "In at 2.17 Å (6 O), In at 2.18 Å (6 O)", "Bader_charge_e": 0.57}], "trapped_electrons": {"of_the_highest_filled_level": "In with 3 O has 23% (and gains 0.70 e), In with 4 O has 15% (and gains 0.48 e)", "closest_of_those_metals": "In–In at 3.04 Å, against 3.96 in the perfect film"}, "from_the_chosen_site_Å": 2.53, "film's_change": {"furthest_move": "O by 3.51 Å", "move_over_0.5_Å": "1 O and 1 In", "bonds_broken": "4 In–O", "bonds_made": "2 In–O"}, "atoms_within_3.5_Å_xyz": "H 0.00 0.00 0.00; O -0.02 -0.94 -0.22; O 0.52 1.67 1.46; O -1.44 1.75 -0.31; In 0.44 -1.49 -2.28; O 1.13 -0.83 2.38; In 2.36 0.61 1.37; O -2.49 -0.37 -1.23; In 0.89 -2.47 1.02; Nb -2.91 0.60 0.44; O 0.10 0.42 -2.98; In -0.46 0.27 3.04; Nb -0.19 3.14 0.47; In -1.58 1.50 -2.43; O -2.35 0.97 2.22", "H's_wavenumbers_cm⁻¹": [3713, 816, 613], "trapped_electrons'_Kohn–Sham_level_eV": {"r²SCAN": -1.04, "HSE06": -1.61, "DD-PBE0": -2.24, "HISS": -2.15, "HSE06, relaxed": -1.7}, "formation_energy_eV": {"r²SCAN": 0.54, "HSE06": 0.28, "DD-PBE0": -0.02, "HISS": 0.01, "HSE06, relaxed": 0.25}, "of_which_the_images'_correction_in_r²SCAN_eV": 0.06, "relaxed_at_+1,_in_r²SCAN_at_the_lower_cutoff": {"over_the_form_given_at_+1_eV": 1.07, "film's_furthest_atom_from_its_first_place_Å": 3.49}}], "level_(+1/−1)_from_the_conduction_edge_eV": {"r²SCAN": 0.54, "HSE06": 0.28, "DD-PBE0": -0.01, "HISS": 0.03, "HSE06, relaxed": 0.23}, "that_level_with_each_form_at_−1_eV": {"searched as H⁻ on metal": {"r²SCAN": 0.68, "HSE06": 0.56, "DD-PBE0": 0.26, "HISS": 0.32, "HSE06, relaxed": 0.49}, "searched as a hydroxyl beside two trapped electrons": {"r²SCAN": 0.54, "HSE06": 0.28, "DD-PBE0": -0.01, "HISS": 0.03, "HSE06, relaxed": 0.23}}, "stable_charge_at_the_conduction_edge,_before_any_hop": {"r²SCAN": "+1", "HSE06": "+1", "DD-PBE0": "−1", "HISS": "+1", "HSE06, relaxed": "+1"}, "those_methods_agree_on_it": false, "notes": ["At charge +1, the film doesn't go back once the defect is undone, but in r²SCAN stays 0.42 eV over where it began.", "In the first form at −1, the film doesn't go back once the defect is undone, but in r²SCAN stays 0.13 eV over where it began."], "note_on_the_runs": "A run of rough relaxations has up to four, with the time of all and the steps of the longest.", "run_times": ["rough r²SCAN relaxations of a search, in our DFT code, 55 runs (160 to 161 atoms): 78 to 1,550 s each on 4 vCPUs (AMD EPYC, AMD EPYC 9755, Intel Xeon).", "relaxations with a learned potential, and not DFT, 2 runs (161 atoms): 8 s each on one shared H100.", "r²SCAN relaxation and single point, in our DFT code, 6 runs (160 to 161 atoms): 316 to 768 s each on 8 vCPUs (AMD EPYC 9755, Intel Xeon).", "single points in HSE06, DD-PBE0, HISS, with the search for lower states, in our DFT code, 4 runs (160 to 161 atoms): 54 to 62 s each on one H100.", "HSE06 relaxation and single point, in our DFT code, 4 runs (160 to 161 atoms): 24 to 30 s each on one H100.", "r²SCAN force constants by finite differences, in our DFT code, 3 runs (161 atoms): 313 to 645 s each on 8 vCPUs (AMD EPYC 9755, Intel Xeon 6975P-C).", "the molecule H₂ in each method, in our DFT code (2 atoms): 97 s on 8 vCPUs (AMD EPYC).", "single points in r²SCAN, HSE06, DD-PBE0, HISS, with the search for lower states, in our DFT code (160 atoms): 151 s on one H100.", "single points in HSE06, with the search for lower states, in our DFT code (160 atoms): 45 s on one H100."]}